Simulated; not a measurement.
{"series": "Responses to fields and strains: HfO2 with 2n Y on cation sites and n anion vacancies, in a cell of 32 formula units, as a (111) film at +2% strain", "what_changes": "the number n", "about": "These values are gathered from the members' own records, and the series may have further members that aren't given here. A pair of members is compared in the methods that have both. The methods disagree on it if two put it in opposite orders, each by more than any stated margin, and it's otherwise too close to tell if one is within that margin. Signs are counted likewise. A percentage is null where the mean size is within the margin. Agreement between methods doesn't show that they're right.", "quantities": [{"quantity": "the polar phase's static permittivity normal to the film", "methods_and_checks": ["DFT, for one domain at 0 K, from structures that the learned potential PET-MAD proposed. Each functional has its own relaxations. Against measurements, the static permittivity of stress-free cells in r²SCAN+rVV10 had errors of −31 to +145% (8 values) in HfO2 and its alloys and −11 to +27% (6 values) in ZrO2 and its alloys."], "members": [{"member": "n = 0 (Hf32O64)", "r²SCAN+rVV10": 21.5, "r²SCAN": 22.3, "PBEsol": 22.9, "LDA": 21.6}, {"member": "n = 1 (Hf30Y2O63)", "r²SCAN+rVV10": 22.3, "r²SCAN": 23.2, "PBEsol": 23.8, "LDA": 22.7}, {"member": "n = 2 (Hf28Y4O62)", "note": "In LDA the polar cell lies 25% of the way from the pure phase to the tetragonal phase, so its piezoelectric constants can be far from an undistorted one's.", "r²SCAN+rVV10": 26.2, "r²SCAN": 26.2, "PBEsol": 28.4, "LDA": 25.4}], "agreement": {"margin": 0.3, "all methods": {"on_each_member's_sign": {"agree": 3, "disagree": 0}, "on_each_pair's_order": {"agree": 3, "disagree": 0}}, "r²SCAN against r²SCAN+rVV10": {"on_each_member's_sign": {"agree": 3, "disagree": 0}, "on_each_pair's_order": {"agree": 3, "disagree": 0}, "mean_difference": 0.567, "mean_absolute_difference_as_percent_of_the_mean_size": 2.4, "mean_absolute_difference_in_changes_between_members_as_percent_of_their_mean_size": 19.1}, "PBEsol against r²SCAN+rVV10": {"on_each_member's_sign": {"agree": 3, "disagree": 0}, "on_each_pair's_order": {"agree": 3, "disagree": 0}, "mean_difference": 1.7, "mean_absolute_difference_as_percent_of_the_mean_size": 7.3, "mean_absolute_difference_in_changes_between_members_as_percent_of_their_mean_size": 17.0}, "LDA against r²SCAN+rVV10": {"on_each_member's_sign": {"agree": 3, "disagree": 0}, "on_each_pair's_order": {"agree": 3, "disagree": 0}, "mean_difference": -0.1, "mean_absolute_difference_as_percent_of_the_mean_size": 1.9, "mean_absolute_difference_in_changes_between_members_as_percent_of_their_mean_size": 25.5}}}, {"quantity": "the polar phase's e33, in C/m²", "methods_and_checks": ["DFT, for one domain at 0 K, from structures that the learned potential PET-MAD proposed. Each functional has its own relaxations. Signs are for an axis along the polarisation, as counted from the fluorite structure. This quantity wasn't checked against measurements in HfO2 or ZrO2."], "members": [{"member": "n = 0 (Hf32O64)", "r²SCAN+rVV10": -1.41, "r²SCAN": -1.45, "PBEsol": -1.36, "LDA": -1.36}, {"member": "n = 1 (Hf30Y2O63)", "r²SCAN+rVV10": -1.38, "r²SCAN": -1.51, "PBEsol": -1.3, "LDA": -1.24}, {"member": "n = 2 (Hf28Y4O62)", "note": "In LDA the polar cell lies 25% of the way from the pure phase to the tetragonal phase, so its piezoelectric constants can be far from an undistorted one's.", "r²SCAN": -1.55, "PBEsol": -0.63, "LDA": -0.49}]}, {"quantity": "the polar phase's d33 with its plane clamped, in pm/V", "methods_and_checks": ["DFT, for one domain at 0 K, from structures that the learned potential PET-MAD proposed. Each functional has its own relaxations. Signs are for an axis along the polarisation, as counted from the fluorite structure. This quantity wasn't checked against measurements in HfO2 or ZrO2."], "members": [{"member": "n = 0 (Hf32O64)", "r²SCAN+rVV10": -1.06, "r²SCAN": -1.33, "PBEsol": -0.92, "LDA": -0.6}, {"member": "n = 1 (Hf30Y2O63)", "r²SCAN+rVV10": -0.1, "r²SCAN": -0.29, "PBEsol": 0.28, "LDA": 0.71}, {"member": "n = 2 (Hf28Y4O62)", "note": "In LDA the polar cell lies 25% of the way from the pure phase to the tetragonal phase, so its piezoelectric constants can be far from an undistorted one's.", "r²SCAN": 6.56, "PBEsol": 9.42, "LDA": 3.82}]}, {"quantity": "the monoclinic phase's static permittivity normal to the film, with its long axis (when stress-free) at about 55° to the film's normal, its twofold axis at about 55° to the film's normal and the normal within its obtuse angle", "methods_and_checks": ["DFT, for one domain at 0 K, from structures that the learned potential PET-MAD proposed. Each functional has its own relaxations. Against measurements, the static permittivity of stress-free cells in r²SCAN+rVV10 had errors of −31 to +145% (8 values) in HfO2 and its alloys and −11 to +27% (6 values) in ZrO2 and its alloys."], "members": [{"member": "n = 0 (Hf32O64)", "r²SCAN+rVV10": 19.2, "r²SCAN": 19.6, "PBEsol": 20.1, "LDA": 19.2}, {"member": "n = 1 (Hf30Y2O63)", "r²SCAN+rVV10": 18.8, "r²SCAN": 19.1, "PBEsol": 19.6, "LDA": 18.7}, {"member": "n = 2 (Hf28Y4O62)", "r²SCAN+rVV10": 18.5, "r²SCAN": 18.8, "PBEsol": 19.3, "LDA": 18.4}], "agreement": {"margin": 0.2, "all methods": {"on_each_member's_sign": {"agree": 3, "disagree": 0}, "on_each_pair's_order": {"agree": 3, "disagree": 0}}, "r²SCAN against r²SCAN+rVV10": {"on_each_member's_sign": {"agree": 3, "disagree": 0}, "on_each_pair's_order": {"agree": 3, "disagree": 0}, "mean_difference": 0.333, "mean_absolute_difference_as_percent_of_the_mean_size": 1.8, "mean_absolute_difference_in_changes_between_members_as_percent_of_their_mean_size": 14.3}, "PBEsol against r²SCAN+rVV10": {"on_each_member's_sign": {"agree": 3, "disagree": 0}, "on_each_pair's_order": {"agree": 3, "disagree": 0}, "mean_difference": 0.833, "mean_absolute_difference_as_percent_of_the_mean_size": 4.4, "mean_absolute_difference_in_changes_between_members_as_percent_of_their_mean_size": 14.3}, "LDA against r²SCAN+rVV10": {"on_each_member's_sign": {"agree": 3, "disagree": 0}, "on_each_pair's_order": {"agree": 3, "disagree": 0}, "mean_difference": -0.0667, "mean_absolute_difference_as_percent_of_the_mean_size": 0.4, "mean_absolute_difference_in_changes_between_members_as_percent_of_their_mean_size": 14.3}}}, {"quantity": "the tetragonal phase's static permittivity normal to the film, with its fourfold axis at about 55° to the film's normal", "methods_and_checks": ["DFT, for one domain at 0 K, from structures that the learned potential PET-MAD proposed. Each functional has its own relaxations. Against measurements, the static permittivity of stress-free cells in r²SCAN+rVV10 had errors of −31 to +145% (8 values) in HfO2 and its alloys and −11 to +27% (6 values) in ZrO2 and its alloys."], "members": [{"member": "n = 1 (Hf30Y2O63)", "note": "In every method the tetragonal cell has distorted with the cell's own period, and only 23 to 27% of the Hf and Zr that could have eight bonds keep them. That can halve its permittivity.", "r²SCAN+rVV10": 23.9, "r²SCAN": 25.2, "PBEsol": 25.1, "LDA": 23.3}, {"member": "n = 2 (Hf28Y4O62)", "note": "In every method the tetragonal cell has distorted with the cell's own period, and only 33 to 38% of the Hf and Zr that could have eight bonds keep them. That can halve its permittivity.", "r²SCAN+rVV10": 26.0, "r²SCAN": 26.5, "PBEsol": 28.9, "LDA": 27.1}], "agreement": {"margin": 0.3, "all methods": {"on_each_member's_sign": {"agree": 2, "disagree": 0}, "on_each_pair's_order": {"agree": 1, "disagree": 0}}, "r²SCAN against r²SCAN+rVV10": {"on_each_member's_sign": {"agree": 2, "disagree": 0}, "on_each_pair's_order": {"agree": 1, "disagree": 0}, "mean_difference": 0.9, "mean_absolute_difference_as_percent_of_the_mean_size": 3.6, "mean_absolute_difference_in_changes_between_members_as_percent_of_their_mean_size": 38.1}, "PBEsol against r²SCAN+rVV10": {"on_each_member's_sign": {"agree": 2, "disagree": 0}, "on_each_pair's_order": {"agree": 1, "disagree": 0}, "mean_difference": 2.05, "mean_absolute_difference_as_percent_of_the_mean_size": 8.2, "mean_absolute_difference_in_changes_between_members_as_percent_of_their_mean_size": 81.0}, "LDA against r²SCAN+rVV10": {"on_each_member's_sign": {"agree": 2, "disagree": 0}, "on_each_pair's_order": {"agree": 1, "disagree": 0}, "mean_difference": 0.25, "mean_absolute_difference_as_percent_of_the_mean_size": 3.4, "mean_absolute_difference_in_changes_between_members_as_percent_of_their_mean_size": 81.0}}}]}